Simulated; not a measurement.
{"formula": "NbOF3", "space_group": "P2_12_12_1", "property": "electric field gradients and quadrupole couplings", "method": {"name": "r²SCAN", "program": "dft", "known_error": "In our tests on 74 crystals, 83 quadrupole couplings of various elements lay typically 10% from the measured ones, and within 25% four times in five, though small ones can be far off."}, "notes": ["The gradients are for atoms at rest. Vzz is the tensor's principal value of largest size. A coupling is the size of eQVzz/h, for the isotope's tabulated quadrupole moment Q (Stone, IAEA, INDC(NDS)-0833, 2021). A site's number counts its element's sites in the structure's order.", "The remaining notes are on the crystal's structure and ground state.", "In a wide-gap oxide of Ti, V, Nb, Ta, Mo or W, the gap in r²SCAN is typically 0 to 15% below the measured edge of absorption, by our tests."], "caution": "Some of these results are doubtful; see the notes after them.", "values": {"sites": {"Nb": {"Vzz_1e21_V_per_m2": -5.06, "asymmetry": 0.94, "Vzz_axis": "towards a neighbouring F", "isotope": "93Nb", "quadrupole_coupling_size_MHz": 39.1, "highest_NQR_line_MHz": 6.03}, "O": {"Vzz_1e21_V_per_m2": 1.8, "asymmetry": 0.3, "isotope": "17O", "quadrupole_coupling_size_MHz": 1.12, "highest_NQR_line_MHz": 0.329}, "F1": {"Vzz_1e21_V_per_m2": 5.07, "asymmetry": 0.29}, "F2": {"Vzz_1e21_V_per_m2": 8.98, "asymmetry": 0.21}, "F3": {"Vzz_1e21_V_per_m2": 4.49, "asymmetry": 0.35}}}, "structure": {"cell": {"a": 4.983, "b": 5.74, "c": 9.299}, "sites": [["Nb", "4a", 0.1484, 0.0887, 0.1433], ["O", "4a", 0.0149, 0.38, 0.2425], ["F", "4a", 0.027, 0.8749, 0.7385], ["F", "4a", 0.1473, 0.6592, 0.4954], ["F", "4a", 0.2119, 0.1161, 0.5071]], "relaxed_in": "r²SCAN", "starting_structure": "a calculated one from the Materials Project"}, "ground_state": {"method": "r²SCAN", "program": "dft", "energy_above_hull_meV_per_atom": 0, "magnetic_order": "none"}, "notes_on_the_results": {"notes": ["By Löwdin's projections, Nb's d orbitals hold 2.78 electrons, and dxy + dx²−y² − (dxz + dyz)/2 − dz² is +0.03, with z along the axis of Vzz. These counts move charge from anions to cations, so they compare only between sites with like neighbours, and to about 0.03 electron. A positive imbalance makes Vzz more positive, but uneven p orbitals, which aren't counted, often outweigh it.", "Where the asymmetry is near 1, Vzz's sign and axis say little."]}, "run_times": {"this_property": ["r²SCAN single point with electric field gradients (20 atoms, 144 k-points): 24 s on 4 vCPUs (AMD EPYC).", "r²SCAN single point (20 atoms, 144 k-points): 40 s on 4 vCPUs (AMD EPYC).", "Together these used 4.3 vCPU-minutes."]}}